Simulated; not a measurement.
{"formula": "RbAgB2Br8", "space_group": "R-3", "property": "refractive index and optical absorption", "method": {"name": "r²SCAN+rVV10 by independent particles, moved to HSE06's gap, without excitons, local fields, phonons or spin–orbit coupling", "program": "dft", "known_error": "In our tests on 54 crystals with direct gaps over 1.2 eV, it missed the refractive index measured below the gap by 3% on average, while Abbe numbers were about a quarter too high, and absorption near the edge was often only half the measured."}, "notes": ["The onsets rest on HSE06's gap, which is too narrow in such halides, and leave out excitons, which lower a real edge and so take back part of that error. In our tests on five, that gap lay from 1.5 eV under the measured edge of absorption to 0.3 above it.", "The remaining notes are on the crystal's structure and ground state.", "r²SCAN+rVV10 puts Cu's and Ag's filled d levels too high, so such a compound's gap is typically 1 to 2 eV too narrow, and can close."], "structure": {"cell": {"a": 6.373, "c": 27.741}, "sites": [["Rb", "3a", 0, 0, 0], ["Ag", "3b", 0, 0, 0.5], ["B", "6c", 0, 0, 0.2518], ["Br", "6c", 0, 0, 0.3244], ["Br", "18f", 0.0181, 0.3103, 0.772]], "relaxed_in": "r²SCAN+rVV10", "starting_structure": "a calculated one from the Alexandria database"}, "values": {"refractive_index_at_long_wavelengths": 1.89, "electronic_permittivity": 3.57, "refractive_index_at_589_nm": 1.93, "refractive_index_at_589_nm_by_polarisation": {"across c": 1.93, "along c": 1.92}, "birefringence_at_long_wavelengths": 0.008, "birefringence_at_589_nm": 0.008, "abbe_number": 34, "onset_of_direct_absorption_at_1_per_μm_eV": 5.09, "onset_above_band_gap_eV": 0.37, "onset_of_direct_absorption_at_10_per_μm_eV": 5.58, "direct_absorption_at_589_nm_per_μm": 0, "efficiency_of_an_ideal_solar_cell_0.5_μm_thick_by_direct_absorption_percent": 0.0}, "ground_state": {"method": "r²SCAN+rVV10", "program": "dft", "energy_above_hull_meV_per_atom": 7, "magnetic_order": "none"}, "notes_on_the_results": {"notes": ["Every transition is moved up by 0.84 eV, which makes the least direct gap 4.92 eV, as in HSE06. The band gap in HSE06 is 4.72 eV, and without phonons nothing is absorbed between the two.", "The transition across r²SCAN+rVV10's least direct gap, at Γ, is forbidden or nearly so: its Kane energy 2|p|²/m is under 0.01 eV. The first transition at that point whose mean Kane energy is 1 eV or more lies 0.29 eV higher.", "Some polarisation reaches 1 per μm at 5.08 eV, and at 5.28 eV all of them do, a spread of 0.20 eV. By axis, it is first reached at 5.08 eV across c and 5.28 eV along c.", "Up to 12 eV, the mean ε₂, smoothed by 0.1 eV, has peaks of 2.4 at 6.0 eV, 4.3 at 8.1 eV and 6.0 at 9.7 eV."]}, "run_times": {"this_property": ["HSE06 single point with band energies (12 atoms, 25 k-points, bands at 5 k-points): 13 s on 16 vCPUs (AMD EPYC).", "r²SCAN+rVV10 single point with independent-particle optics (12 atoms, 49 k-points, 104 bands, k·p interpolation between the k-points): 56 s on 4 vCPUs (Intel Xeon).", "r²SCAN+rVV10 single point with independent-particle optics (12 atoms, 49 k-points, 1 k-point for the optics, 29 empty bands): 38 s on 4 vCPUs (Intel Xeon).", "Together these used 9.7 vCPU-minutes."]}}